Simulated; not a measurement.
{"formula": "Y3ScNi8", "space_group": "R3m", "property": "relaxed structure and formation energy", "method": {"name": "r²SCAN", "program": "dft", "known_error": "On alloys and other crystals with few anions or none in our tests, it missed measured formation enthalpies by 0.05 eV per atom and volumes by 1.5% on average. Its competing phases and elements may have used any of our builds. Put on one zero, their energies agreed within 0.13 meV per atom in nine of ten, but about one magnetic run in fifty ended in another state."}, "notes": ["A learned potential took the relaxation's first steps, and DFT finished it. No distortion of lower symmetry was looked for, except any that an order of spins or orbitals brings, so the crystal may be unstable against one.", "The hull is built from a list of measured and predicted phases of these elements, in the same method. Most of those were relaxed by a learned potential and then loosely by DFT, which in a few left the potential's cell as it was.", "In our tests the cohesive energies of 22 transition metals missed by 0.4 eV per atom on average, and a compound carries its elements' errors in proportion.", "The states at the Fermi level are averaged over about 0.1 eV.", "A label such as Y1 counts that element's sites, in the structure's order.", "The formation energy is relative to hcp Y (ferromagnetic in r²SCAN, unlike the real metal; the moments lower that metal by about 40 meV per Y atom), hcp Sc (ferromagnetic in r²SCAN, unlike the real metal; the moments lower that metal by about 40 meV per Sc atom) and ferromagnetic fcc Ni.", "Our list of phases has no other structure of this formula, so none was compared."], "structure": {"cell": {"a": 4.989, "c": 24.459}, "sites": [["Y", "3a", 0, 0, 0], ["Y", "3a", 0, 0, 0.1262], ["Y", "3a", 0, 0, 0.5048], ["Sc", "3a", 0, 0, 0.6285], ["Ni", "3a", 0, 0, 0.3142], ["Ni", "3a", 0, 0, 0.8145], ["Ni", "9b", 0.1668, 0.8332, 0.8993], ["Ni", "9b", 0.1677, 0.8323, 0.3965]], "relaxed_in": "r²SCAN", "before_relaxation": {"source": "a calculated one from the Alexandria database", "space_group": "R3m", "cell": {"a": 5.033, "c": 24.732}, "sites": [["Y", "3a", 0, 0, 0], ["Y", "3a", 0, 0, 0.1261], ["Y", "3a", 0, 0, 0.5049], ["Sc", "3a", 0, 0, 0.6285], ["Ni", "3a", 0, 0, 0.3143], ["Ni", "3a", 0, 0, 0.8146], ["Ni", "9b", 0.1668, 0.8332, 0.8993], ["Ni", "9b", 0.1676, 0.8324, 0.3966]]}}, "values": {"formation_energy_eV_per_atom": -0.391, "energy_above_hull_meV_per_atom": 9, "cohesive_energy_eV_per_atom": 4.86, "band_gap_eV": 0.0, "states_at_fermi_level_per_eV_per_atom": 0.45, "unenhanced_sommerfeld_coefficient_mJ_per_K2_per_mol_of_atoms": 1.06, "density_g_per_cm3": 7.38, "volume_Å3_per_atom": 14.64, "magnetic_order": "none", "dimensions_of_bonding": 3, "is_polar": true, "nearest_neighbours_Å": {"Ni–Ni": 2.46, "Y–Ni": 2.85, "Sc–Ni": 2.86}, "neighbours": {"Y1": "12 Ni (3 at 2.85, 3 at 2.92 and 6 at 2.93 Å), 3 Sc at 3.03 Å and 1 Y at 3.09 Å", "Y2": "12 Ni (9 at 2.93 and 3 at 2.97 Å) and 4 Y at 3.09 Å", "Y3": "12 Ni (6 at 2.91, 3 at 2.94 and 3 at 3.02 Å), 1 Sc at 3.02 Å and 3 Y at 3.09 Å", "Sc": "12 Ni (3 at 2.86, 3 at 2.92 and 6 at 2.93 Å) and 4 Y (1 at 3.02 and 3 at 3.03 Å)", "Ni1": "6 Ni (3 at 2.46 and 3 at 2.48 Å), 3 Y at 2.92 Å and 3 Sc at 2.92 Å [icosahedron]", "Ni2": "6 Ni (3 at 2.52 and 3 at 2.53 Å) and 6 Y (3 at 2.93 and 3 at 2.94 Å) [icosahedron]", "Ni3": "6 Ni at 2.46 to 2.53 Å, 4 Y (1 at 2.85, 2 at 2.91 and 1 at 2.97 Å) and 2 Sc at 2.93 Å [icosahedron]", "Ni4": "6 Ni (3 at 2.48, 2 at 2.51 and 1 at 2.52 Å), 1 Sc at 2.86 Å and 5 Y (4 at 2.93 and 1 at 3.02 Å) [icosahedron]"}, "lowest_mixture_of_other_formulas": [{"formula": "Y15Ni32", "space_group": "F-43m", "share_of_atoms": 0.691, "formation_energy_eV_per_atom": -0.371, "structure_is_from": "the Materials Project"}, {"formula": "ScNi2", "space_group": "Fd-3m", "share_of_atoms": 0.25, "formation_energy_eV_per_atom": -0.488, "structure_is_from": "the Materials Project"}, {"formula": "YNi", "space_group": "Pnma", "share_of_atoms": 0.059, "formation_energy_eV_per_atom": -0.374, "structure_is_from": "the Materials Project"}], "energy_above_that_mixture_meV_per_atom": 9}, "notes_on_the_results": {"notes": ["The relaxed crystal is itself among the listed phases, one from Alexandria.", "No lower state came from starting with parallel spins."]}, "run_times": {"relaxation_and_ground_state": ["The learned potential PET-OMat, first guess at the structure, which DFT may not use (12 atoms): 8 s on 4 vCPUs (AMD EPYC).", "r²SCAN single point, 5 runs (12 atoms): from 15 s (196 k-points, light settings) to 36 s (196 k-points, spin-polarised, light settings) on 4 vCPUs (AMD EPYC), summing to 2.4 min.", "r²SCAN relaxation (12 atoms, 256 k-points, 4 steps): 12 s on 16 vCPUs (AMD EPYC).", "r²SCAN single point with band energies (12 atoms, 256 k-points, bands at 150 k-points): 16 s on 16 vCPUs (AMD EPYC).", "Together these used 17 vCPU-minutes."]}}